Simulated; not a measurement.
{"formula": "Ba8Bi4H2O", "space_group": "I4/mmm", "property": "large polarons", "method": {"name": "r²SCAN+rVV10, by Fröhlich's model and Feynman's solution of it, from the band masses, the Born charges and the vibrations at Γ, with the response to a field in r²SCAN", "program": "dft", "known_error": "In our tests on six simple semiconductors and halides, the electrons' coupling lay within 20% of the value that follows from measurements in five (listed by Devreese, arXiv:cond-mat/0004497) and was half of it in CuCl (whose measured phonon we took from memory), and holes, edges of d or f bands and compounds of Pb, Bi or Po weren't tested."}, "notes": ["Spin–orbit coupling is left out. Where an edge is made of the levels of Bi, other than s levels, it can change that carrier's mass severalfold, and the other values change with the mass.", "Masses are in electron masses, at the polar phonons' energy from each band edge, and α is the Fröhlich coupling. The model leaves out short-range forces, which can trap a carrier whatever its α.", "Here k is in the reciprocal vectors of the cell that is given.", "The remaining notes are on the crystal's structure and ground state.", "The ground state's two gaps alone don't show whether spin–orbit coupling has inverted the bands.", "Without spin–orbit coupling, the gap in r²SCAN+rVV10 of a compound of Pb, Bi or Po can be far wider than the real one, as it is in PbTe and Bi₂Te₃.", "With spin–orbit coupling a gap in r²SCAN+rVV10 is usually too narrow, unless the bands are inverted, so it needn't be nearer the real one than the gap without."], "caution": "Some of these results are doubtful; see the notes after them.", "values": {"electron_frohlich_coupling": null, "electron_polaron_binding_meV": null, "electron_polaron_mass_m_e": null, "hole_frohlich_coupling": null, "hole_polaron_binding_meV": null, "hole_polaron_mass_m_e": null, "mean_longitudinal_polar_phonon_meV": null}, "structure": {"cell": {"a": 5.225, "c": 38.235}, "sites": [["Ba", "4c", 0, 0.5, 0], ["Ba", "4d", 0, 0.5, 0.25], ["Ba", "4e", 0, 0, 0.084], ["Ba", "4e", 0, 0, 0.3403], ["Bi", "4e", 0, 0, 0.1795], ["Bi", "4e", 0, 0, 0.4328], ["O", "2a", 0, 0, 0], ["H", "4e", 0, 0, 0.271]], "relaxed_in": "r²SCAN+rVV10", "starting_structure": "a calculated one from the Materials Project"}, "ground_state": {"method": "r²SCAN+rVV10", "program": "dft", "energy_above_hull_meV_per_atom": 6, "magnetic_order": "none"}, "notes_on_the_results": {"notes": ["A vibration at Γ is imaginary, at 84i cm⁻¹, so the crystal would distort. That vibration's kinetic energy is 63% O and 36% Ba.", "ε∞ is 8.91. What follows is for the undistorted crystal, and leaves out any vibration that stays imaginary with the long wave's own field. By the others, 1/ε∞ − 1/ε₀, as a mean over directions, is 0.0656. The longitudinal polar modes that screen most lie between 10 and 88 meV. One mean stands for them only roughly. Of all this, only ε∞ counts as a value.", "Electrons, at the zone-boundary point k = (0, 0, 1): the conductivity mass is 0.22, and α uses ⟨√m⟩² = 0.25. Summed over the polar modes, α is 0.94, and with a mean phonon of 19 meV the length √(ħ/2mω) is 28.2 Å. The polaron is bound by 18.1 meV, and its mass is 0.27. With the band's anisotropy, the coupling is taken to add to the polaron's mass as α = 1.12 would in a round band. By direction and band, the masses run from about 0.15 to 1.0 or more, so one mass stands for them only roughly. None of these numbers for the electrons counts as a value, since the crystal would distort.", "Holes, at the zone-boundary point k = (0, 0, 1): the conductivity mass is 0.12, and α uses ⟨√m⟩² = 0.48, over 2 bands. Summed over the polar modes, α is 1.30, and with a mean phonon of 19 meV the length √(ħ/2mω) is 20.6 Å. The polaron is bound by 24.8 meV, and its mass is 0.13. With the band's anisotropy, the coupling is taken to add to the polaron's mass as α = 0.54 would in a round band. By direction and band, the masses run from about 0.14 to 24 or more, so one mass stands for them only roughly. None of these numbers for the holes counts as a value, since the crystal would distort, and since in some directions their band turns back short of the energy at which its mass is fitted, which can make the conductivity mass several times too light.", "With so narrow a calculated gap, ε∞ and a light band's mass can be far off, and the polarons' values with them."]}, "run_times": {"this_property": ["r²SCAN+rVV10 finite-difference Γ-point phonons with their ground state (15 atoms, 49 k-points): 1.9 min on 16 vCPUs (AMD EPYC).", "r²SCAN DFPT permittivity and Born charges with their ground state (15 atoms, 49 k-points, 200-point k-mesh for the density and further k-points of its own for the field's response): 87 s on 16 vCPUs (AMD EPYC).", "r²SCAN+rVV10 single point with band energies (15 atoms, 49 k-points, bands at 49 k-points): 13 s on 16 vCPUs (AMD EPYC).", "Together these used 56 vCPU-minutes."]}}